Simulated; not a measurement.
{"formula": "In5Ga7", "space_group": "P1", "property": "Bader charges", "method": {"name": "r²SCAN, with Bader's analysis of the density", "program": "our DFT code", "known_error": "In our tests on over 100 crystals, our DFT code's and VASP's mean charges of an element differed by 0.01 e in the median, and by about 0.3 e at most, in perchlorates, where our DFT code's match a calculation with all the electrons."}, "notes": ["Sites are numbered by element in the order of the structure's list, and are given only where an element's atoms differ by 0.05 e or more.", "A Bader charge is not an oxidation state: in a salt it's usually smaller, and in an alloy it also counts how the atoms share the space.", "Our own script averages the atoms' charges, and gives any maximum of the density on a bond between two like atoms of a non-metal or metalloid to those atoms.", "Electrons between the atoms, as in an electride, count as an atom's unless the density has a maximum there."], "caution": "The crystal's structure or ground state is in some doubt; see the notes after the results.", "structure": {"cell": {"a": 4.255, "b": 8.684, "c": 8.59, "alpha": 118.66, "beta": 101.36, "gamma": 96.02}, "sites": [["In", "1a", 0, 0, 0], ["In", "1a", 0.23, 0.8426, 0.2605], ["In", "1a", 0.4334, 0.3821, 1.0886], ["In", "1a", 0.7216, 1.2017, 0.3331], ["In", "1a", 0.7622, 0.7991, 0.5353], ["Ga", "1a", -0.0126, 0.4515, 0.8083], ["Ga", "1a", 0.1383, 0.1308, 0.6019], ["Ga", "1a", 0.3382, 0.7767, 0.7596], ["Ga", "1a", 0.4114, 0.4285, 0.5971], ["Ga", "1a", 0.6069, 0.6627, 0.9819], ["Ga", "1a", 0.7013, 0.1553, 0.8004], ["Ga", "1a", 1.1242, 0.5388, 0.3761]], "relaxed_in": "r²SCAN", "starting_structure": "a calculated one from the Alexandria database"}, "values": {"mean_charges_e": {"In": 0.18, "Ga": -0.13}, "charges_of_unlike_sites_e": {"In1": 0.12, "In2": 0.2, "In3": 0.24, "In4": 0.18, "In5": 0.16, "Ga1": -0.06, "Ga2": -0.13, "Ga3": -0.15, "Ga4": -0.1, "Ga5": -0.14, "Ga6": -0.15, "Ga7": -0.17}, "mean_basin_volumes_Å3": {"In": 24.8, "Ga": 20.3}}, "ground_state": {"method": "r²SCAN", "program": "our DFT code", "energy_above_hull_meV_per_atom": 64, "magnetic_order": "none"}, "notes_on_the_results": {"notes": ["The remaining notes are on the crystal's structure and ground state.", "The crystal's relaxation moved far from the starting structure.", "Started from a learned potential's guess instead, DFT relaxes the crystal into another form, with space group P1 and 22.47 Å³ per atom, which is 8 meV per atom lower.", "Another structure of this formula, one from Alexandria in space group P1 too but with its atoms arranged differently, lies 11 meV per atom below the crystal."]}, "run_times": {"this_property": ["Our DFT code, r²SCAN single point with Bader charges (12 atoms, 420 k-points): 56 s on 16 vCPUs (AMD EPYC)."]}}